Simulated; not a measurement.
{"material": "amorphous Sb₂₂As₂₀S₃₂Se₂₆", "family": "infrared chalcogenide glasses", "design": {"base": "S", "second": "As", "second_percent": 20, "third": "Se", "third_percent": 26, "fourth": "Sb", "fourth_percent": 22}, "nominal_atomic_percent": {"As": 20.0, "S": 32.0, "Sb": 22.0, "Se": 26.0}, "method": "One cell of this glass, which learned potentials quenched from the melt and DFT then relaxed. One cell's values scatter about the glass's. The melts were cooled under a load, which was chosen to bring six trial glasses near their measured densities. So fast a quench leaves more disorder than a real glass has, and the composition may really crystallise or unmix. VASP then calculated the cells in r²SCAN+rVV10 at one k-point, without spin. A learned potential proposes how the ions follow a strain or a field, and directions in which it slides are pinned. That can leave one cell's modulus a fifth too high. The moduli are Voigt's averages, an upper bound. Neighbours are counted within 0.4 Å of the sum of their covalent radii but not across four-membered rings, and their means are over the atoms. The mean bond length averages each kind of bond's median. The formation energy is from the elements' crystals and molecules, with no correction. The electrons' responses are plain r²SCAN's. The spectrum is of independent electrons on a finer mesh, with the empty bands raised by HSE06's shift. Tauc's line is fitted where α is 100,000 to 400,000 per cm. The index is at 1550 nm, from that spectrum alone. The index leaves out the defects' absorption, below the Tauc gap or under 0.25 eV in r²SCAN. A nearly gapless cell's index can be a fifth from the others'.", "check_against_measurements": {"summary": "Against measurements on chalcogenide films and glasses, this method's mean error, and its root-mean-square error in a change, were: density 3% low and 4% (32 cases, and 1 with no value); Young's modulus 14% low and 20% (32 cases); index 7% high and 11% (18 cases); dielectric constant κ 4% high and 24% (8 cases, and 2 with no value); Tauc gap 22% low and 29% (27 cases). Over amorphous materials of all sorts, they were 1% high and 2% for 50 bond lengths, and 1% high and 13% for 53 coordination numbers. Between like materials the Tauc gap did no better than predicting no change. There were too few cases to judge dielectric constant κ. No formation energy or thermal conductivity was compared.", "properties": {"density": {"bar": "met", "least_change_taken_as_resolved": "10%"}, "Young's modulus": {"bar": "missed, with an error in a change of 20%, against a bar of 13% and 44% for predicting no change", "least_change_taken_as_resolved": "22%"}, "refractive index": {"bar": "missed, with an error in a change of 11%, against a bar of 3.5% and 22% for predicting no change", "least_change_taken_as_resolved": "13%"}, "mean bond length": {"bar": "missed, with an error in a change of 2.7% among films, against a bar of 2% and 22% for predicting no change", "least_change_taken_as_resolved": "4%"}, "mean coordination number": {"bar": "missed, with an error in a change of 13% (15% among films), against a bar of 10% and 69% for predicting no change", "least_change_taken_as_resolved": "17%"}}, "failed": {"Tauc gap, between like materials": "an error in a change of 29%, against a bar of 9% and 24% for predicting no change"}}, "atoms_in_the_cell": {"As": 20, "S": 32, "Sb": 22, "Se": 26}, "density_g_per_cm3": 4.237, "youngs_modulus_gpa": 16.725, "mean_coordination": 2.48, "mean_bond_length_angstrom": 2.472, "formation_energy_ev_per_atom": -0.125, "bulk_modulus_gpa": 14.589, "shear_modulus_gpa": 6.389, "failures": [], "structure_from_the_learned_potential": {"cubic_cell_side_angstrom": 14.185, "positions_angstrom": {"As": [[11.758, 0.786, 13.092], [13.34, 4.196, 12.7], [7.923, 10.705, 3.643], [6.744, 0.56, 11.564], [7.333, 10.272, 8.513], [2.95, 5.94, 12.84], [1.419, 12.25, 10.986], [1.119, 13.709, 3.776], [3.165, 10.291, 7.87], [9.172, 2.261, 8.763], [0.613, 4.388, 8.407], [2.753, 8.31, 2.073], [12.767, 0.116, 10.881], [4.057, 4.453, 5.695], [7.213, 0.107, 4.117], [4.779, 0.328, 1.017], [2.802, 10.592, 4.695], [1.919, 7.277, 4.295], [3.123, 0.351, 13.337], [10.405, 2.936, 10.842]], "S": [[3.358, 7.649, 11.376], [0.578, 5.718, 11.649], [9.884, 0.942, 11.77], [1.656, 5.128, 3.661], [0.241, 0.731, 7.147], [12.547, 8.477, 10.477], [5.15, 3.621, 3.868], [4.355, 9.823, 13.487], [5.319, 5.876, 13.626], [12.826, 5.417, 7.896], [12.611, 12.328, 5.34], [11.676, 5.727, 12.619], [0.21, 11.117, 12.565], [1.86, 6.992, 0.454], [11.075, 13.625, 8.187], [8.764, 3.959, 13.503], [0.784, 0.257, 11.159], [5.618, 9.648, 9.898], [4.484, 9.873, 6.037], [1.408, 10.743, 6.458], [0.15, 11.495, 9.258], [8.707, 2.751, 2.721], [9.98, 9.695, 3.552], [9.253, 11.268, 6.306], [8.537, 7.384, 13.205], [3.79, 4.279, 10.322], [10.509, 6.566, 1.64], [6.32, 12.946, 5.667], [7.122, 12.742, 10.658], [6.128, 13.035, 14.148], [11.091, 8.17, 6.875], [8.186, 6.42, 4.653]], "Sb": [[11.465, 11.343, 7.312], [4.981, 11.119, 1.169], [0.746, 2.915, 6.11], [9.723, 7.663, 8.894], [4.318, 6.434, 9.276], [11.129, 3.305, 2.244], [10.597, 6.725, 4.272], [7.952, 4.133, 5.562], [3.669, 4.771, 2.24], [10.232, 9.09, 1.167], [12.33, 12.227, 1.975], [6.126, 7.903, 12.335], [8.114, 5.84, 0.82], [12.572, 10.957, 10.913], [13.344, 7.565, 12.605], [5.898, 4.068, 11.652], [12.192, 0.443, 6.111], [8.239, 13.302, 7.275], [8.269, 1.825, 0.511], [0.308, 1.708, 0.901], [4.777, 11.855, 10.807], [13.603, 7.672, 7.279]], "Se": [[7.087, 9.672, 1.601], [9.283, 10.04, 9.947], [11.276, 12.733, 13.747], [0.749, 12.503, 1.672], [12.756, 9.655, 1.257], [9.356, 4.44, 7.812], [13.738, 7.775, 4.62], [8.956, 0.964, 5.58], [12.498, 2.266, 9.786], [5.76, 2.45, 0.504], [3.819, 12.546, 8.435], [4.71, 7.105, 2.805], [11.378, 4.215, 4.645], [3.332, 12.957, 4.366], [8.661, 12.823, 2.789], [5.934, 4.562, 7.196], [7.541, 8.122, 7.501], [12.319, 1.093, 2.833], [6.828, 2.1, 9.563], [1.98, 1.618, 2.881], [6.912, 6.093, 10.365], [13.934, 4.294, 0.892], [4.338, 0.756, 11.267], [3.215, 2.388, 6.612], [2.005, 6.175, 7.648], [2.361, 2.58, 13.529]]}}, "structure_relaxed_by_dft": {"cubic_cell_side_angstrom": 14.168, "positions_angstrom": {"As": [[11.74, 0.876, 13.103], [13.322, 4.227, 12.708], [7.921, 10.696, 3.616], [6.705, 0.532, 11.535], [7.334, 10.168, 8.508], [2.908, 5.928, 12.764], [1.44, 12.325, 10.939], [1.143, 13.759, 3.819], [3.08, 10.286, 7.856], [9.104, 2.233, 8.743], [0.657, 4.331, 8.536], [2.716, 8.315, 2.054], [12.802, 0.219, 10.872], [4.074, 4.471, 5.664], [7.207, 0.14, 4.17], [4.765, 0.263, 0.985], [2.78, 10.613, 4.69], [1.91, 7.247, 4.296], [3.087, 0.356, 13.306], [10.364, 2.989, 10.76]], "S": [[3.359, 7.666, 11.362], [0.569, 5.744, 11.646], [9.878, 1.017, 11.755], [1.676, 5.079, 3.674], [0.337, 0.667, 7.175], [12.481, 8.575, 10.577], [5.219, 3.685, 3.831], [4.272, 9.763, 13.519], [5.343, 5.884, 13.596], [12.847, 5.371, 8.022], [12.557, 12.418, 5.225], [11.686, 5.798, 12.646], [0.168, 11.286, 12.522], [1.837, 6.891, 0.505], [11.125, 13.534, 8.188], [8.78, 3.912, 13.514], [0.842, 0.379, 11.019], [5.516, 9.629, 9.788], [4.442, 9.893, 6.044], [1.349, 10.741, 6.428], [0.182, 11.565, 9.22], [8.696, 2.56, 2.714], [9.987, 9.733, 3.514], [9.293, 11.174, 6.342], [8.57, 7.351, 13.185], [3.769, 4.326, 10.361], [10.477, 6.59, 1.663], [6.354, 12.922, 5.712], [7.087, 12.709, 10.588], [6.09, 12.99, 14.004], [11.088, 8.082, 6.96], [8.123, 6.403, 4.587]], "Sb": [[11.573, 11.309, 7.213], [5.031, 11.08, 1.137], [0.73, 2.916, 6.209], [9.734, 7.547, 8.989], [4.293, 6.455, 9.227], [11.085, 3.241, 2.247], [10.547, 6.722, 4.267], [7.894, 4.115, 5.49], [3.684, 4.802, 2.208], [10.187, 9.082, 1.122], [12.283, 12.233, 2.015], [6.136, 7.904, 12.291], [8.073, 5.814, 0.799], [12.53, 11.077, 10.857], [13.366, 7.634, 12.661], [5.904, 4.079, 11.644], [12.246, 0.514, 6.219], [8.302, 13.25, 7.284], [8.211, 1.762, 0.459], [0.319, 1.692, 0.882], [4.746, 11.847, 10.778], [13.585, 7.625, 7.353]], "Se": [[7.134, 9.613, 1.574], [9.186, 9.904, 10.059], [11.302, 12.79, 13.723], [0.719, 12.458, 1.771], [12.735, 9.7, 1.189], [9.35, 4.379, 7.757], [13.715, 7.661, 4.674], [9.037, 0.908, 5.571], [12.447, 2.292, 9.67], [5.72, 2.422, 0.542], [3.711, 12.551, 8.445], [4.693, 7.142, 2.778], [11.321, 4.212, 4.626], [3.344, 12.989, 4.462], [8.52, 12.838, 2.696], [5.938, 4.484, 7.207], [7.564, 8.0, 7.539], [12.415, 1.107, 2.873], [6.749, 2.098, 9.527], [2.093, 1.587, 2.777], [6.924, 6.063, 10.312], [13.908, 4.272, 0.915], [4.292, 0.698, 11.212], [3.23, 2.382, 6.516], [2.057, 6.051, 7.616], [2.395, 2.61, 13.512]]}}, "run_times": ["melt and quench on a learned NEP in LAMMPS, and an anneal on PET-MAD-S 1.6, 6 runs (100 atoms): 773 to 1,222 s each on 4 vCPUs (AMD EPYC, Intel Xeon).", "r²SCAN+rVV10 relaxation in VASP, 6 runs (100 atoms): 381 to 1,585 s each on 16 vCPUs (AMD EPYC, Intel Xeon).", "r²SCAN response to a field in VASP, 4 runs (100 atoms): 1,327 to 2,372 s each on 16 vCPUs (AMD EPYC).", "r²SCAN+rVV10 force constants in VASP, 4 runs (100 atoms): 417 to 1,131 s each on 16 vCPUs (AMD EPYC, Intel Xeon).", "r²SCAN+rVV10 elastic constants in VASP, 6 runs (100 atoms): 644 to 1,311 s each on 16 vCPUs (AMD EPYC).", "HSE06 levels in VASP, 4 runs (100 atoms): 159 to 230 s each on 16 vCPUs (AMD EPYC).", "r²SCAN optical spectrum in VASP, 4 runs (100 atoms): 390 to 714 s each on 16 vCPUs (AMD EPYC, Intel Xeon)."]}